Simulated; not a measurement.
{"formula": "MgCoGa2", "space_group": "P2_1/c", "property": "Bader charges", "method": {"name": "r²SCAN, with Bader's analysis of the density", "program": "our DFT code", "known_error": "In our tests on over 100 crystals, our DFT code's and VASP's mean charges of an element differed by 0.01 e in the median, and by about 0.3 e at most, in perchlorates, where our DFT code's match a calculation with all the electrons."}, "notes": ["Sites are numbered by element in the order of the structure's list, and are given only where an element's atoms differ by 0.05 e or more.", "A Bader charge is not an oxidation state: in a salt it's usually smaller, and in an alloy it also counts how the atoms share the space.", "Our own script averages the atoms' charges, and gives any maximum of the density on a bond between two like atoms of a non-metal or metalloid to those atoms.", "Electrons between the atoms, as in an electride, count as an atom's unless the density has a maximum there."], "caution": "The crystal's structure or ground state is in some doubt; see the notes after the results.", "structure": {"cell": {"a": 5.114, "b": 7.18, "c": 7.975, "beta": 125.68}, "sites": [["Mg", "4e", 0.1817, 0.0442, 0.2974], ["Co", "4e", 0.2899, 0.1044, 0.6938], ["Ga", "4e", 0.2185, 0.7207, 0.0796], ["Ga", "4e", 0.3869, 0.1412, 0.0344]], "relaxed_in": "r²SCAN", "starting_structure": "a calculated one from the Open Quantum Materials Database"}, "values": {"mean_charges_e": {"Mg": 1.58, "Co": -1.01, "Ga": -0.29}, "charges_of_unlike_sites_e": {"Ga1": -0.32, "Ga2": -0.25}, "mean_basin_volumes_Å3": {"Mg": 6.0, "Co": 17.4, "Ga": 18.0}}, "ground_state": {"method": "r²SCAN", "program": "our DFT code", "energy_above_hull_meV_per_atom": 0, "magnetic_order": "antiferromagnetic", "kind_of_order_is_decided_in_this_method": false}, "notes_on_the_results": {"notes": ["The remaining notes are on the crystal's structure and ground state.", "The magnetic order is undecided, since the lowest states are too close to rank with confidence. DFT often gives a metal weak moments that the real one lacks, so this one's may not be real."]}, "run_times": {"this_property": ["Our DFT code, r²SCAN single point with Bader charges (16 atoms, 400 k-points, spin-polarised): 4.5 min on 16 vCPUs (AMD EPYC)."]}}